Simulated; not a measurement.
{"formula": "Sb4Te3Se3", "space_group": "Cm", "property": "quasiparticle band gap", "method": {"name": "G₀W₀ from HSE06, without phonons or spin–orbit coupling", "program": "dft", "known_error": "In our tests on six crystals whose gaps in r²SCAN are too narrow to start from, G₀W₀ from HSE06 without spin–orbit coupling was 0.1 to 0.5 eV wider than the measured gap."}, "notes": ["Spin–orbit coupling on Sb and Te can narrow the gap by tenths of an eV or more where their p or d states form a band edge, above all a degenerate one.", "The DFT code gives the quasiparticle levels, and our own scripts extrapolate them in plane waves and k-points and interpolate them onto a denser mesh of k-points."], "values": {"band_gap_eV": 0.36, "gap_type": "direct", "valence_top_at": "Γ", "conduction_bottom_at": "Γ", "least_direct_gap_eV": 0.36, "numerical_error_eV": 0.06, "quasiparticle_weight_at_valence_top": 0.76, "quasiparticle_weight_at_conduction_bottom": 0.77, "gap_between_the_same_states_in_HSE06_eV": 0.32, "gap_between_the_same_states_with_bare_exchange_eV": 3.3, "band_gap_with_spin_orbit_eV": null}, "measured": ["Measured on Sb2Se1.5Te1.5 (alloy): optical gap 0.09 eV (optical properties)."], "structure": {"cell": {"a": 20.249, "b": 4.159, "c": 7.199, "beta": 96.97}, "sites": [["Sb", "2a", 0, 0, 0], ["Sb", "2a", 0.18, 0, 0.3885], ["Sb", "2a", 0.4971, 0, 0.4998], ["Sb", "2a", 0.6774, 0, 0.8991], ["Te", "2a", 0.4119, 0, 0.807], ["Te", "2a", 0.7654, 0, 0.5897], ["Te", "2a", 0.9111, 0, 0.3008], ["Se", "2a", 0.0897, 0, 0.6987], ["Se", "2a", 0.253, 0, 0.088], ["Se", "2a", 0.5885, 0, 0.1969]], "relaxed_in": "r²SCAN+rVV10", "starting_structure": "a calculated one from the Materials Project"}, "ground_state": {"method": "r²SCAN+rVV10", "program": "dft", "energy_above_hull_meV_per_atom": 3, "band_gap_eV": 0.23, "band_gap_with_spin_orbit_eV": 0.0, "magnetic_order": "none"}, "notes_on_the_results": {"notes": ["On 25 k-points, with the screening and the empty bands cut off at 100 eV, G₀W₀'s gap is an unconverged 0.31 eV. Extrapolating the mesh, from 12 and 25 points, changes that by −0.01 eV. Extrapolating the basis, by runs with harder PAW files and cutoffs of up to 260 eV on a coarser mesh, and by a remainder that is fitted to higher cutoffs in small cells, changes it by +0.06 eV. The numerical error is about ±0.06 eV, mostly from the basis.", "The gap with spin–orbit coupling isn't given as a value. The coupling leaves r²SCAN with little or no gap. Adding its shifts all the same would leave 0.14 eV, which may be far out."]}, "run_times": {"this_property": ["G₀W₀@HSE06 quasiparticle energies with their ground state, 4 runs (10 atoms): from 41 s (12 k-points, 761 bands, 100 eV screening cutoff) to 73 s (4 k-points, 1,538 bands, 165 eV screening cutoff) on 16 vCPUs, summing to 3.6 min.", "G₀W₀@HSE06 quasiparticle energies with their ground state (10 atoms, 4 k-points, 761 bands, 100 eV screening cutoff): 53 s on 4 vCPUs (AMD EPYC).", "G₀W₀@HSE06 quasiparticle energies with their ground state (10 atoms, 4 k-points, 2,954 bands, 260 eV screening cutoff): 89 s on 60 vCPUs (Intel Xeon).", "r²SCAN+rVV10 single point with band energies, 2 runs (10 atoms, 100 k-points): 14 s (bands at 1 k-point) and 48 s (bands at 11 k-points) on 4 vCPUs.", "r²SCAN single point, 2 runs (10 atoms): 26 s (36 k-points) and 31 s (144 k-points) on 4 vCPUs.", "r²SCAN single point with band energies, 2 runs (10 atoms, 100 k-points): 3 s (bands at 5 k-points) and 3 s (bands at 127 k-points) on one H100 GPU.", "r²SCAN single point with band energies (10 atoms, 100 k-points, bands at 5 k-points): 18 s on 4 vCPUs (AMD EPYC 9R45).", "r²SCAN+SOC single point with band energies (10 atoms, 60 k-points, with a search for the band edges over many further k-points): 3 s on one H100 GPU.", "r²SCAN single point with band energies (10 atoms, 100 k-points, bands at 1 k-point): 16 s on 4 vCPUs (AMD EPYC 9R45).", "Together these used 2.7 vCPU-hours and 10 s of an H100."]}}